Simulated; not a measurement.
{"property": "capture of carriers at a defect's level", "host": "anatase TiO₂", "formula": "TiO2", "space_group": "I4_1/amd", "defect": "Fe on a site of Ti", "symbol": "Fe_Ti", "level": "(0/-1)", "series": ["Capture at the levels of Fe_Ti in anatase TiO₂", "Capture at the (0/-1) level of Fe_Ti in anatase TiO₂, alone and with a neighbouring defect", "Capture at the (0/-1) level of defects on a site of Ti in anatase TiO₂", "Capture at the (0/-1) level of Fe on a cation's site, in several hosts"], "method": "Every value is calculated by DFT, and not measured, in our plane-wave PAW DFT code. Each is under its method's name: the screened hybrid HSE06; DD-r²SCAN, which is r²SCAN with a share of 1/ε∞ = 0.166 of unscreened exact exchange; the middle-range hybrid HISS; or plain r²SCAN, whose gap is too narrow. The cell has 162 sites, on r²SCAN's lattice, with one mean-value k-point and smooth cutoffs centred on 510 eV (HSE06 and HISS) and 540 eV (DD-r²SCAN and r²SCAN). Each charge's start came from a search of many sites, shapes and spins in r²SCAN and HSE06. HSE06 relaxed those starts. To find two states that a downhill path joins, one charge's structure is then given the other charge and relaxed. Each method relaxed both states at those spins, and followed each along the line through the minima, with closed shells kept unpolarised. Lower electronic states were searched for at both minima's structures, and not at the other points. The points take a looser SCF tolerance than the default, which moved a test's energy by under 0.2 meV. Where the carrier leaves its orbital on the defect, the difference of the two curves is extended as a straight line. Levels have Kumagai and Oba's correction (Phys. Rev. B 89, 195205), and count from that method's own band edges. The ions beyond the cell are added, as a second vibration that a point charge displaces, to the relaxation energies, Huang–Rhys factors, light, barriers and cross-sections. Cross-sections follow Alkauskas, Yan and Van de Walle (Phys. Rev. B 90, 075202), on each method's anharmonic curves. All take HSE06's electron–phonon coupling with the bands within 26 meV of the edge, uncorrected for the cell's charge, and a point charge's Sommerfeld factor at HSE06's harmonic mean mass. That analysis is by our own code. There is no spin–orbit coupling, dispersion term, vibrational entropy or narrowing of the gap by vibrations.", "lab_check": {"result": "This kind missed most of the marks that were set before it was compared with measurements. Only its levels passed. The figures are HSE06's, mostly for Si, Ge and GaN, and no gate oxide or silicon nitride was checked.", "levels": "Passed in HSE06 and DD-r²SCAN, and missed in the other two. 55 of 57 were found, and missed by 0.13 eV on average (10% of the gap), and by up to 0.67. DD-r²SCAN's missed by 0.13, HISS's by 0.18 and r²SCAN's by 0.28. Differences within a host missed by 0.14 eV, which is 90% of their mean size, though those over 0.2 eV had the right sign in 93% of pairs. The only three in oxides (Ga₂O₃ and ZnO) were all about 0.4 eV too shallow (34 to 71% of their depth). HSE06's gaps of GaN and AlN are 8% too narrow, and the other hybrids' 5 to 16% too wide. Oxides' gaps may be further off.", "relaxation_energies": "Missed. 20 were too large by 0.17 eV on average (53% of the measured mean), as an offset and not a factor, and the other hybrids' were larger still. In GaN about 0.07 eV of that comes from how the measured ones are defined. Changes within a host were good to 28%, and those over 0.1 eV had the right sign in 96% of pairs. Ten phonon energies were 37% too low, largely as they leave out the ions beyond the cell.", "light": "Missed. All 16 energies were too low, by 0.45 eV on average (17%; DD-r²SCAN's missed by 12% and HISS's by 11%) and by up to 1.3 in ZnO, though changes over 0.2 eV within a host all had the right sign. Ten widths in GaN were within 11% on average, but their order was unreliable.", "cross_sections": "Missed badly. 30 of 44 got a value. The 16 that release under three times their relaxation energy were off by a median factor of 10, and by up to 10⁵. The other 14 were off by a median factor of about 6,000, and by up to 10¹⁰ or more, nearly all too low, as were all 7 at attractive centres.", "barriers": "Missed. The cross-sections' own had a value for only 11, which missed by 0.02 eV on average, or as much as their size. Of the 16 classical barriers on the curves, 8 were under 0.1 eV, and the rest were 0.12 to 2.3 eV. So a high barrier or a small cross-section here doesn't show that the real capture is slow."}, "known_error": "A random sample, of 69 levels of 25 defects, was repeated in HSE06 in a cell about twice as large, at one k-point. In gaps over 2 eV the levels moved by 0.3% of the gap on average, the relaxation energies by 1.5% of their mean and the barriers by 5% of theirs. In narrower gaps those were 1.3%, 7% and 27%, the last mostly in a few cases. Cross-sections typically moved under twofold, but at worst by over 10⁵ (in Ge). By the later, fuller set of those repeats, about one in nine distances between the minima, and one in seven Huang–Rhys factors, moved by 10% or more. Searching 26 crossings in all coordinates changed their barriers by about 20% of their mean, and lowered 5 by over 0.1 eV. In a small cell, VASP's HSE06 repeated 172 sums of the two relaxation energies to 0.3% of their mean in the wider gaps, and to 0.5% in the narrower. In one more it ended in another electronic state, and was 55% higher. A barrier that rests on an extended curve is rough. Searching 47 defects again, with three times the random moves, found a state that was over 0.1 eV lower at 5 of their 154 stable charges (3%), all in oxides.", "definitions": "Q is the mass-weighted distance along the straight line from the higher charge's minimum (x = 0) to the lower's (x = 1). A charge's relaxation energy is its energy at the other's structure above its own minimum. Its phonon energy is from the cell's curvature along Q about that minimum, and its Huang–Rhys factor counts the phonons in its relaxation. A barrier on the curves is the least classical energy at which the two states meet, with the carrier at its band's edge. Tunnelling or a crossing off the line can make a real activation energy far lower, and a repulsive centre's field adds to it. Marcus's is (released − λ)²/4λ, for the mean relaxation energy λ, where the two are within twofold. A capture is inverted if it releases more than the final charge's relaxation energy. Light's energies are vertical ones, between the level and that band's edge. They're given where they lie in the gap and both charges keep the carrier on the defect, and don't show that it glows. A width is at half height, for a Gaussian. It takes one vibration along the line for all those in the cell, and so is narrower than they would give wherever soft and stiff ones both take part. A cross-section is for direct capture by many phonons alone, into one final structure, and is the coefficient over √(3kT/m), with the density-of-states mass. It leaves out capture through excited or hydrogen-like states, other vibrations, Auger capture and light, so a real one can be far larger. The carrier is taken to be in its band, though many oxides trap holes by themselves. A host's atom between the sites, with an empty site beside it, has sometimes just swung aside by about 1 Å, with its bonds whole. A small v is a vacancy.", "notes_with_values_in_HSE06_unless_they_name_another_method": ["In this host HSE06 traps a hole with no defect, about 0.51 eV from its band's edge. So a defect binds one only by as much as its level is deeper than that.", "Some of these results are doubtful; see the notes after them."], "band_gap_eV": {"HSE06": 3.68, "DD-r²SCAN": 3.97, "HISS": 4.47, "r²SCAN": 2.52}, "level_above_valence_band_eV": {"HSE06": 1.11, "DD-r²SCAN": 1.22, "HISS": 1.25, "r²SCAN": 1.02}, "distance_between_the_minima_u½Å": {"HSE06": 2.16, "DD-r²SCAN": 2.09, "HISS": 2.11, "r²SCAN": 2.07}, "longest_move_of_an_atom_Å": {"HSE06": 0.22, "DD-r²SCAN": 0.21, "HISS": 0.21, "r²SCAN": 0.21}, "part_of_each_relaxation_energy_from_ions_beyond_the_cell_eV": 0.24, "states": [{"charge": 0, "net_spin_μB": 4, "structure_in_HSE06": "One Fe lies on a 6-fold site of Ti, with 6 O at 1.82 to 1.97 Å.", "relaxation_energy_eV": {"HSE06": 1.09, "DD-r²SCAN": 1.05, "HISS": 1.16, "r²SCAN": 0.96}, "phonon_energy_meV": {"HSE06": 45, "DD-r²SCAN": 45, "HISS": 47, "r²SCAN": 45}, "Huang_Rhys_factor": {"HSE06": 21.0, "DD-r²SCAN": 20.0, "HISS": 22.0, "r²SCAN": 18.0}}, {"charge": -1, "net_spin_μB": 5, "structure_in_HSE06": "One Fe lies on a 6-fold site of Ti, with 6 O at 1.98 to 2.04 Å.", "relaxation_energy_eV": {"HSE06": 1.22, "DD-r²SCAN": 1.19, "HISS": 1.31, "r²SCAN": 1.08}, "phonon_energy_meV": {"HSE06": 39, "DD-r²SCAN": 40, "HISS": 42, "r²SCAN": 38}, "Huang_Rhys_factor": {"HSE06": 27.0, "DD-r²SCAN": 26.0, "HISS": 28.0, "r²SCAN": 25.0}}], "electron_capture": {"reaction": "Fe_Ti(0) + e⁻ → Fe_Ti(-1)", "centre": "neutral", "energy_released_eV": {"HSE06": 2.57, "DD-r²SCAN": 2.75, "HISS": 3.22, "r²SCAN": 1.5}, "barrier_on_the_curves_eV": {"r²SCAN": 0.05}, "Marcus's_barrier_eV": {"HSE06": 0.43, "DD-r²SCAN": 0.59, "HISS": 0.79, "r²SCAN": 0.06}, "emitted_light_eV": {"HSE06": 1.34, "DD-r²SCAN": 1.55, "HISS": 1.9, "r²SCAN": 0.43}, "its_width_at_0_K_eV": {"HSE06": 0.62, "DD-r²SCAN": 0.62, "HISS": 0.66}, "absorbed_light_that_frees_the_carrier_eV": {"HSE06": 3.66, "DD-r²SCAN": 3.8, "HISS": 4.37, "r²SCAN": 2.47}, "doubts_on_the_cross_section": "The coupling along the line is very weak, as it is where symmetry forbids it, so other vibrations, or a band just past the edge, may carry the capture. With the coupling at Fe_Ti(0) instead, HSE06 gives 3e-23 cm².", "direct_multiphonon_cross_section_at_300_K_cm²": {"HSE06": 2.5e-20, "DD-r²SCAN": 2.1e-21, "HISS": 1.1e-22, "r²SCAN": 2.2e-17}, "its_range_among_the_hybrids_in_decades": 2.4, "in_HSE06": {"coupling_eV_per_u½Å": 0.0026, "coupling_taken_at": "Fe_Ti(-1)", "Sommerfeld_factor_at_300_K": 1.0, "coefficient_at_300_K_cm³_per_s": 3.2e-13, "cross_section_cm²": {"150 K": 1.2e-20, "450 K": 6.9e-20}, "its_activation_energy_near_300_K_eV": 0.05}}, "hole_capture": {"reaction": "Fe_Ti(-1) + h⁺ → Fe_Ti(0)", "centre": "attractive", "energy_released_eV": {"HSE06": 1.11, "DD-r²SCAN": 1.22, "HISS": 1.25, "r²SCAN": 1.02}, "barrier_rests_on_an_extended_curve_in": "DD-r²SCAN, HISS and r²SCAN", "barrier_on_the_curves_eV": {"HSE06": 0.0, "DD-r²SCAN": 0.01, "HISS": 0.0, "r²SCAN": 0.0}, "Marcus's_barrier_eV": {"HSE06": 0.0, "DD-r²SCAN": 0.0, "HISS": 0.0, "r²SCAN": 0.0}, "emitted_light_eV": {"DD-r²SCAN": 0.17, "HISS": 0.09, "r²SCAN": 0.06}, "absorbed_light_that_frees_the_carrier_eV": {"HSE06": 2.33, "DD-r²SCAN": 2.42, "HISS": 2.56, "r²SCAN": 2.1}, "doubts_on_the_cross_section": "The coupling along the line is very weak, as it is where symmetry forbids it, so other vibrations, or a band just past the edge, may carry the capture. An attractive centre often captures much faster through its hydrogen-like states.", "direct_multiphonon_cross_section_at_300_K_cm²": {"HSE06": 6.6e-17, "DD-r²SCAN": 5.3e-17, "HISS": 5.7e-17, "r²SCAN": 5.6e-17}, "its_range_among_the_hybrids_in_decades": 0.1, "in_HSE06": {"coupling_eV_per_u½Å": 0.0011, "coupling_taken_at": "Fe_Ti(0)", "Sommerfeld_factor_at_300_K": 4.2, "coefficient_at_300_K_cm³_per_s": 6.3e-10, "cross_section_cm²": {"150 K": 1.4e-16, "450 K": 4e-17}, "its_activation_energy_near_300_K_eV": -0.03}}, "agreement_between_methods": {"the_level_lies": {"in the gap's lower half": "HSE06, DD-r²SCAN, HISS and r²SCAN"}, "the_lower_barrier_on_the_curves_is": {"the hole's": "HSE06, DD-r²SCAN and HISS", "neither, within 0.05 eV or both too high": "r²SCAN"}, "the_electron's_capture_is": {"inverted": "HSE06, DD-r²SCAN, HISS and r²SCAN"}, "the_hole's_capture_is": {"inverted": "HSE06, DD-r²SCAN, HISS and r²SCAN"}, "range_of_λ_among_the_hybrids_as_percent_of_its_mean": 9}, "atoms_in_HSE06": {"orbital_that_takes_the_carrier": "By Löwdin's projections at x = 0.5 and one k-point, which can make like atoms differ, it has 26% on Fe1 (mostly d), 22% on O1 (mostly p) and 22% on O2 (mostly p), and 1% on the half of the atoms that is furthest from the defect.", "bonds_and_near_distances_that_change_most_Å_from_0_to_-1": ["O1–Fe1 1.825 → 2.039", "O2–Fe1 1.827 → 2.039", "O2–Ti3 2.010 → 1.898", "Ti1–O1 2.009 → 1.898", "Ti4–O2 2.009 → 1.903", "O1–Ti2 2.009 → 1.903"], "columns": "atom | place at x = 0, in Å from the defect's middle | move to x = 1, in Å | moments at x = 0 and 1, in μB | Bader charges likewise", "nearest_atoms": ["Fe1 | 0.00 0.00 0.00 | 0.00 0.00 0.00 | 3.50 4.20 | 2.06 1.99", "O1 | 0.00 0.00 -1.82 | 0.00 0.00 -0.21 | 0.02 0.11 | -1.11 -1.22", "O2 | 0.00 0.00 1.83 | 0.00 0.00 0.22 | 0.02 0.11 | -1.11 -1.22", "O3 | 0.00 -1.93 -0.39 | 0.00 0.00 -0.05 | 0.08 0.10 | -1.18 -1.21", "O4 | 0.00 1.93 -0.39 | 0.00 0.00 -0.05 | 0.08 0.10 | -1.18 -1.21", "O5 | 1.93 0.00 0.40 | 0.00 0.00 0.05 | 0.08 0.10 | -1.18 -1.21", "O6 | -1.93 0.00 0.40 | 0.00 0.00 0.05 | 0.08 0.10 | -1.18 -1.21", "Ti1 | 0.00 -1.94 -2.34 | 0.00 0.08 -0.05 | 0.01 0.01 | 2.45 2.45", "Ti2 | -0.01 1.94 -2.34 | 0.01 -0.07 -0.05 | 0.01 0.01 | 2.45 2.45", "Ti3 | 1.94 0.00 2.35 | -0.07 0.00 0.05 | 0.01 0.01 | 2.45 2.45", "Ti4 | -1.94 0.01 2.35 | 0.07 -0.01 0.05 | 0.01 0.01 | 2.45 2.45"]}, "curves_in_HSE06": {"columns": "x | Q in u½Å | the cell's energy in eV above its own minimum, of Fe_Ti(0) | of Fe_Ti(-1). Brackets mark a point that the curve leaves out, as one charge's electrons are changing their state there or before it, and a dash one that wasn't obtained.", "points": ["-1.24 | -2.67 | 2.649 | –", "-0.96 | -2.08 | 1.442 | (4.182)", "-0.68 | -1.46 | 0.638 | 3.134", "-0.37 | -0.80 | 0.174 | 1.974", "0.00 | 0.00 | 0.000 | 0.979", "0.25 | 0.54 | 0.065 | 0.528", "0.50 | 1.08 | 0.244 | 0.226", "0.75 | 1.62 | 0.514 | 0.055", "1.00 | 2.16 | 0.845 | 0.000", "1.40 | 3.01 | (1.211) | 0.129", "1.86 | 4.01 | – | 0.589", "2.34 | 5.04 | – | 1.393", "2.84 | 6.13 | – | 2.595"]}, "host_crystal": {"primitive_cell_Å": ["-3.7775 0.0000 0.0000", "0.0000 -3.7775 0.0000", "1.8888 1.8888 4.7904"], "supercell_matrix": [[2, -1, 2], [1, -2, -2], [4, 1, 1]], "nearest_image_Å": 12.8, "means_over_directions_in_r²SCAN": {"optical_permittivity": 6.02, "static_permittivity": 47.8, "mean_longitudinal_optical_phonon_meV": 100}, "masses_of_one_band_and_valley_in_HSE06": {"electron": {"density_of_states": 0.86, "harmonic_mean": 0.61}, "hole": {"density_of_states": 1.5, "harmonic_mean": 1.4}}}, "notes_on_the_results": {"notes_with_values_in_HSE06_unless_they_name_another_method": ["In r²SCAN the carrier changes its orbital on the defect between the minima. The curves keep to one orbital, so barriers beyond that change are less sure."]}, "run_times": ["HSE06 relaxation and search for lower electronic states in our DFT code, 3 runs (162 atoms): 43 to 72 s each on one H100.", "HSE06 in our DFT code: both charges' relaxations, the points of both curves, and the searches for lower electronic states (162 atoms): 274 s on one H100.", "HSE06 relaxation of the perfect supercell, and band edges in the primitive cell, in our DFT code (162 atoms): 15 s on one H100.", "HSE06 electron–phonon couplings with the band edges in our DFT code (162 atoms): 222 s on one H100.", "DD-r²SCAN in our DFT code: both charges' relaxations, the points of both curves, and the searches for lower electronic states (162 atoms): 392 s on one H100.", "DD-r²SCAN relaxation of the perfect supercell, and band edges in the primitive cell, in our DFT code (162 atoms): 18 s on one H100.", "HISS in our DFT code: both charges' relaxations, the points of both curves, and the searches for lower electronic states (162 atoms): 367 s on one H100.", "HISS relaxation of the perfect supercell, and band edges in the primitive cell, in our DFT code (162 atoms): 43 s on one H100.", "r²SCAN in our DFT code: both charges' relaxations, the points of both curves, and the searches for lower electronic states (162 atoms): 1,612 s on 32 vCPUs (Intel Xeon 6975P-C).", "r²SCAN relaxation of the perfect supercell, and band edges in the primitive cell, in our DFT code (162 atoms): 27 s on 32 vCPUs (AMD EPYC 9755)."]}